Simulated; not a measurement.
{"formula": "Ba3Pt8Ag", "space_group": "R3m", "property": "relaxed structure and formation energy", "method": {"name": "r²SCAN", "program": "our DFT code", "known_error": "On alloys and other crystals with few anions or none in our tests, it missed measured formation enthalpies by 0.05 eV per atom and volumes by 1.5% on average. Its competing phases and elements may have used any of our builds. Put on one zero, their energies agreed within 0.13 meV per atom in nine of ten, but about one magnetic run in fifty ended in another state."}, "notes": ["A learned potential took the relaxation's first steps, and DFT finished it. No distortion of lower symmetry was looked for, except any that an order of spins or orbitals brings, so the crystal may be unstable against one.", "The values with spin–orbit coupling rest on a further run, with no atom moved. All the others leave it out. In our tests on six compounds, our DFT code and VASP differed by 0.01 eV per atom on average in the coupling's effect on the formation energy.", "The hull is built from a list of measured and predicted phases of these elements, in the same method. Most of those were relaxed by a learned potential and then loosely by DFT, which in a few left the potential's cell as it was.", "In our tests the cohesive energies of 22 transition metals missed by 0.4 eV per atom on average, and a compound carries its elements' errors in proportion.", "The states at the Fermi level are averaged over about 0.1 eV.", "A label such as Ba1 counts that element's sites, in the structure's order.", "The formation energy is relative to bcc Ba, fcc Pt and fcc Ag.", "Our list of phases has no other structure of this formula, so none was compared."], "values": {"formation_energy_eV_per_atom": -0.666, "energy_above_hull_meV_per_atom": 26, "cohesive_energy_eV_per_atom": 5.2, "band_gap_eV": 0.0, "states_at_fermi_level_per_eV_per_atom": 0.62, "unenhanced_sommerfeld_coefficient_mJ_per_K2_per_mol_of_atoms": 1.46, "density_g_per_cm3": 14.21, "volume_Å3_per_atom": 20.26, "magnetic_order": "none", "formation_energy_with_spin_orbit_eV_per_atom": -0.625, "band_gap_with_spin_orbit_eV": 0.0, "states_at_fermi_level_with_spin_orbit_per_eV_per_atom": 0.59, "dimensions_of_bonding": 3, "is_polar": true, "nearest_neighbours_Å": {"Pt–Pt": 2.72, "Pt–Ag": 3.12, "Ba–Pt": 3.14}, "neighbours": {"Ba1": "12 Pt (3 at 3.14, 3 at 3.25 and 6 at 3.26 Å), 3 Ag at 3.35 Å and 1 Ba at 3.47 Å", "Ba2": "12 Pt (3 at 3.26, 6 at 3.29 and 3 at 3.33 Å) and 4 Ba (3 at 3.45 and 1 at 3.47 Å)", "Ba3": "12 Pt (6 at 3.23, 3 at 3.28 and 3 at 3.44 Å), 1 Ag at 3.38 Å and 3 Ba at 3.45 Å", "Pt1": "6 Pt (3 at 2.72 and 3 at 2.74 Å), 3 Ag at 3.24 Å and 3 Ba at 3.25 Å [icosahedron]", "Pt2": "6 Pt at 2.83 Å and 6 Ba (3 at 3.26 and 3 at 3.28 Å) [icosahedron]", "Pt3": "6 Pt at 2.72 to 2.83 Å, 4 Ba (1 at 3.14, 2 at 3.23 and 1 at 3.33 Å) and 2 Ag at 3.27 Å [icosahedron]", "Pt4": "6 Pt at 2.74 to 2.83 Å, 1 Ag at 3.12 Å and 5 Ba (2 at 3.26, 2 at 3.29 and 1 at 3.44 Å) [icosahedron]", "Ag": "12 Pt (3 at 3.12, 3 at 3.24 and 6 at 3.27 Å) and 4 Ba (3 at 3.35 and 1 at 3.38 Å)"}, "lowest_mixture_of_other_formulas": [{"formula": "BaPt2", "space_group": "Fd-3m", "share_of_atoms": 0.583, "formation_energy_eV_per_atom": -0.863, "structure_is_from": "the Materials Project"}, {"formula": "BaPt5", "space_group": "P6/mmm", "share_of_atoms": 0.333, "formation_energy_eV_per_atom": -0.566, "structure_is_from": "the Materials Project"}, {"formula": "Ag", "share_of_atoms": 0.083}], "energy_above_that_mixture_meV_per_atom": 26}, "structure": {"cell": {"a": 5.559, "c": 27.254}, "sites": [["Ba", "3a", 0, 0, 0], ["Ba", "3a", 0, 0, 0.1272], ["Ba", "3a", 0, 0, 0.5071], ["Pt", "3a", 0, 0, 0.3146], ["Pt", "3a", 0, 0, 0.8151], ["Pt", "9b", 0.1661, 0.8339, 0.9008], ["Pt", "9b", 0.1681, 0.8319, 0.396], ["Ag", "3a", 0, 0, 0.631]], "relaxed_in": "r²SCAN", "before_relaxation": {"source": "a calculated one from the Alexandria database", "space_group": "R3m", "cell": {"a": 5.623, "c": 27.418}, "sites": [["Ba", "3a", 0, 0, 0], ["Ba", "3a", 0, 0, 0.1271], ["Ba", "3a", 0, 0, 0.5079], ["Pt", "3a", 0, 0, 0.3149], ["Pt", "3a", 0, 0, 0.8153], ["Pt", "9b", 0.1663, 0.8337, 0.9008], ["Pt", "9b", 0.1679, 0.8321, 0.3963], ["Ag", "3a", 0, 0, 0.6318]]}}, "notes_on_the_results": {"notes": ["No lower state came from starting with parallel spins."]}, "run_times": {"relaxation_and_ground_state": ["The learned potential PET-MAD, first guess at the structure, which DFT may not use (12 atoms): 10 s on 4 vCPUs (AMD EPYC).", "Our DFT code, r²SCAN single point, 5 runs (12 atoms): from 19 s (32 k-points, spin-polarised) to 77 s (196 k-points, spin-polarised, light settings) on 4 vCPUs (Intel Xeon), summing to 4.0 min.", "Our DFT code, r²SCAN relaxation (12 atoms, 196 k-points, 4 steps): 17 s on 16 vCPUs (Intel Xeon).", "Our DFT code, r²SCAN single point with band energies (12 atoms, 196 k-points, bands at 98 k-points): 40 s on 16 vCPUs (Intel Xeon).", "Our DFT code, r²SCAN single point with density of states (12 atoms, 108 k-points, 864-point k-mesh for the density of states): 27 s on 16 vCPUs (Intel Xeon).", "Our DFT code, r²SCAN+SOC single point with density of states (12 atoms, 108 k-points, 864-point k-mesh for the density of states): 89 s on 16 vCPUs (Intel Xeon).", "Together these used 63 vCPU-minutes."]}}